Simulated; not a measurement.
{"formula": "IrWO6", "space_group": "P2_1/c", "property": "magnetic moments under pressure", "method": {"name": "r²SCAN, from cells of slightly less and more volume with the shape and atoms relaxed, at 0 K", "program": "dft", "known_error": "In our tests of r²SCAN on three strongly magnetic metals, the net moment's fall with pressure was within 12% of the measured one in two of them, but three times too small in YFe₂, and in 29 crystals whose d ln m/d ln V was 1 or more, another meta-GGA found no magnetic order in half, and typically differed by a factor of two in the rest."}, "notes": ["The values leave out spin–orbit coupling.", "The remaining notes are on the crystal's structure and ground state.", "Without a U, r²SCAN can turn an insulating oxide or halide with moments into a metal.", "The magnetic orders were compared without spin–orbit coupling, which is strong on Ir, and can change which is lowest.", "r²SCAN can give a metal moments that are too large, or that the real one lacks, and can choose the wrong order."], "caution": "Some of these results are doubtful; see the notes after them.", "structure": {"cell": {"a": 5.217, "b": 5.268, "c": 9.097, "beta": 125}, "sites": [["Ir", "2a", 0, 0, 0], ["W", "2d", 0.5, 0, 0.5], ["O", "4e", 0.1821, 0.2118, 0.4724], ["O", "4e", 0.3046, 0.0077, 0.2494], ["O", "4e", 0.2613, 0.7106, 0.4722]], "relaxed_in": "r²SCAN", "starting_structure": "a calculated one from the Alexandria database"}, "values": {"log_moment_slope_with_log_volume": -1.27, "hydrostatic_bulk_modulus_GPa": 38.8}, "ground_state": {"method": "r²SCAN", "program": "dft", "energy_above_hull_meV_per_atom": 113, "magnetic_order": "antiferromagnetic"}, "notes_on_the_results": {"notes": ["With 2% less and more volume (steps of 0.02 in ln V), and the shape and atoms relaxed, in the same magnetic order, the pressure changes by +0.80 and −0.75 GPa, which is a bulk modulus of 38.8 GPa. Each 1% of volume changes a by 0.47%, b by 0.19% and c by 0.39%, and the angles too.", "The integral of the spin density's size, which is 0.21 μB per atom, changes by +2.75% when squeezed and by −2.33% when stretched, so d ln m/d ln V is −1.27.", "Its elastic constants didn't settle whether the structure is mechanically stable, and these results are for it with its symmetry kept.", "The remaining notes are on the crystal's structure and ground state.", "Spin–orbit coupling takes the ground state's density of states at the Fermi level from 0.15 to 0.20 per eV per atom."]}, "run_times": {"this_property": ["r²SCAN relaxation in a fixed cell, 9 runs (16 atoms, 420 k-points, spin-polarised): from 51 s (1 step) to 2.1 min (4 steps) on 16 vCPUs (AMD EPYC), summing to 13 min."]}}